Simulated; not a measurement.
{"formula": "La2CrPt3As4", "space_group": "P-4m2", "property": "relaxed structure and formation energy", "method": {"name": "r²SCAN", "program": "our DFT code", "known_error": "On magnetic metals in our tests, it missed measured formation enthalpies by 0.08 eV per atom and volumes by 2% on average. Its competing phases and elements may have used any of our builds. Put on one zero, their energies agreed within 0.13 meV per atom in nine of ten, but about one magnetic run in fifty ended in another state."}, "notes": ["A learned potential took the relaxation's first steps, and DFT finished it. No distortion of lower symmetry was looked for, except any that an order of spins or orbitals brings, so the crystal may be unstable against one.", "The values with spin–orbit coupling rest on a further run, with no atom moved and the spins started along c. All the others leave it out. In our tests on six compounds, our DFT code and VASP differed by 0.01 eV per atom on average in the coupling's effect on the formation energy.", "The hull is built from a list of measured and predicted phases of these elements, in the same method. Most of those were relaxed by a learned potential and then loosely by DFT, which in a few left the potential's cell as it was.", "In our tests the cohesive energies of 22 transition metals missed by 0.4 eV per atom on average, and a compound carries its elements' errors in proportion.", "The states at the Fermi level are averaged over about 0.1 eV.", "A label such as Pt1 counts that element's sites, in the structure's order.", "Our list of phases has no other structure of this formula, so none was compared.", "r²SCAN puts the magnetic metals Cr, Fe and Co too low in energy beside many of their compounds, so one that has been made can seem unstable, most of all where that element is among its competing phases. In our tests, the formation energies of CoSb, Co₂P, Zr₂Co, HfCo₂, FeGe, FeSi and Cr₃Si lay about 0.1 to 0.2 eV per atom above measured ones, but those of Pt's alloys with Cr or Fe (CrPt₃, FePt, FePt₃ and Fe₃Pt) lay about as far below.", "r²SCAN can give a metal moments that are too large, or that the real one lacks, and can choose the wrong order."], "caution": "Some of these results are doubtful; see the notes after them.", "values": {"formation_energy_eV_per_atom": -0.985, "energy_above_hull_meV_per_atom": 103, "cohesive_energy_eV_per_atom": 4.97, "band_gap_eV": 0.0, "states_at_fermi_level_per_eV_per_atom": 0.32, "unenhanced_sommerfeld_coefficient_mJ_per_K2_per_mol_of_atoms": 0.76, "density_g_per_cm3": 10.15, "volume_Å3_per_atom": 19.88, "magnetic_order": "antiferromagnetic", "kind_of_order_is_decided_in_this_method": false, "net_moment_μB_per_formula_unit": 0.0, "formation_energy_with_spin_orbit_eV_per_atom": -0.969, "band_gap_with_spin_orbit_eV": 0.0, "states_at_fermi_level_with_spin_orbit_per_eV_per_atom": 0.33, "dimensions_of_bonding": 3, "is_polar": false, "nearest_neighbours_Å": {"Pt–As": 2.51, "Cr–As": 2.59, "La–As": 3.31}, "neighbours": {"La": "8 As (4 at 3.31 and 4 at 3.38 Å), 2 Cr at 3.39 Å and 7 Pt (2 at 3.39, 4 at 3.41 and 1 at 3.61 Å) [1 more As at 3.87 Å]", "Cr": "4 As at 2.59 Å, 4 Pt at 3.15 Å and 4 La at 3.39 Å [CrAs₄ tetrahedron, angles 105 to 119°]", "Pt1": "4 As at 2.59 Å, 4 Cr at 3.15 Å and 4 La at 3.39 Å [PtAs₄ tetrahedron, angles 105 to 119°]", "Pt2": "5 As (4 at 2.51 and 1 at 2.52 Å) and 5 La (4 at 3.41 and 1 at 3.61 Å) [distorted PtAs₅ square pyramid]", "As1 and As2": "4 Pt at 2.51 Å and 4 La at 3.31 Å", "As3": "3 Pt (1 at 2.52 and 2 at 2.59 Å), 2 Cr at 2.59 Å and 4 La at 3.38 Å"}, "shortest_distances_of_other_pairs_Å": {"Pt–Pt": 3.91}, "lowest_mixture_of_other_formulas": [{"formula": "LaPtAs", "space_group": "P6_3/mmc", "share_of_atoms": 0.6, "formation_energy_eV_per_atom": -1.473, "structure_is_by_analogy": true}, {"formula": "PtAs2", "space_group": "Pa-3", "share_of_atoms": 0.2, "formation_energy_eV_per_atom": -0.592, "structure_is_from": "the Materials Project"}, {"formula": "CrAs", "space_group": "P6_3/mmc", "share_of_atoms": 0.133, "formation_energy_eV_per_atom": -0.404, "structure_is_from": "the Materials Project"}, {"formula": "CrPt", "space_group": "P4/mmm", "share_of_atoms": 0.067, "formation_energy_eV_per_atom": -0.477, "structure_is_from": "the Materials Project"}], "energy_above_that_mixture_meV_per_atom": 103}, "structure": {"cell": {"a": 4.458, "c": 10.004}, "sites": [["La", "2g", 0, 0.5, 0.2547], ["Cr", "1a", 0, 0, 0], ["Pt", "1b", 0.5, 0.5, 0], ["Pt", "2g", 0, 0.5, 0.6158], ["As", "1c", 0.5, 0.5, 0.5], ["As", "1d", 0, 0, 0.5], ["As", "2g", 0, 0.5, 0.8676]], "relaxed_in": "r²SCAN", "before_relaxation": {"source": "a calculated one from the Alexandria database", "space_group": "P-4m2", "cell": {"a": 4.45, "c": 10.136}, "sites": [["La", "2g", 0, 0.5, 0.2542], ["Cr", "1a", 0, 0, 0], ["Pt", "1b", 0.5, 0.5, 0], ["Pt", "2g", 0, 0.5, 0.6197], ["As", "1c", 0.5, 0.5, 0.5], ["As", "1d", 0, 0, 0.5], ["As", "2g", 0, 0.5, 0.8688]]}}, "notes_on_the_results": {"notes": ["Through its 8 As, La shares faces with 4 La and 5 Pt, edges with 4 La, 2 Cr and 2 Pt, and corners with 4 La, 4 Cr and 8 Pt. Through its 4 As, Cr shares edges with 4 La and 4 Pt, and corners with 8 La, 4 Cr (Cr–As–Cr 119°) and 4 Pt. Through its 4 As, Pt1 shares edges with 4 La and 4 Cr, and corners with 8 La and 8 Pt (Pt–As–Pt 119 to 121°). Through its 5 As, Pt2 shares faces with 5 La, edges with 4 Pt, and corners with 4 La, 2 Cr and 6 Pt (Pt–As–Pt 121 to 125°).", "The formation energy is relative to double hcp La, antiferromagnetic bcc Cr, fcc Pt and black As (not its usual form).", "The magnetic order is undecided, since the lowest states are too close to rank with confidence."]}, "run_times": {"relaxation_and_ground_state": ["The learned potential PET-OMat, first guess at the structure, which DFT may not use (10 atoms): 11 s on 4 vCPUs (AMD EPYC).", "Our DFT code, r²SCAN single point, 4 runs (10 atoms, spin-polarised): from 11 s (75 k-points) to 70 s (432 k-points) on 4 vCPUs, summing to 2.6 min.", "Our DFT code, r²SCAN single point, 9 runs (spin-polarised): from 15 s (20 atoms, 128 k-points, light settings) to 53 s (40 atoms, 64 k-points, light settings) on 16 vCPUs, summing to 4.3 min.", "Our DFT code, r²SCAN relaxation (10 atoms, 196 k-points, spin-polarised, 5 steps): 21 s on 16 vCPUs (AMD EPYC).", "Our DFT code, r²SCAN single point with band energies (20 atoms, 256 k-points, bands at 70 k-points, spin-polarised): 70 s on 16 vCPUs (AMD EPYC).", "Our DFT code, r²SCAN single point with density of states (20 atoms, 50 k-points, 400-point k-mesh for the density of states, spin-polarised): 31 s on 16 vCPUs (AMD EPYC).", "Our DFT code, r²SCAN+SOC single point with density of states (20 atoms, 50 k-points, 400-point k-mesh for the density of states): 1.8 min on 16 vCPUs (AMD EPYC).", "Together these used 2.4 vCPU-hours."]}}